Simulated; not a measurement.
{"formula": "RbLiSnS2", "space_group": "C2/m", "property": "band gap", "method": {"name": "HSE06, without phonons or spin–orbit coupling, but for the values that name the coupling", "program": "dft", "known_error": "In our tests on 150 semiconductors to which it gave 1 to 4 eV, HSE06 missed the measured gap by 0.3 eV on average, and was up to about 1 eV too narrow in ionic ones."}, "notes": ["HSE06's band edges were sought on its k-mesh, at points where the ground state's bands lie at or near their edges, and where its own levels pointed to a narrower gap. So a place that symmetry doesn't fix is usually taken from those bands, and is only rough.", "The change that spin–orbit coupling makes to the gap is from HSE06 made self-consistent with it.", "Coordinates of k are in the reciprocal axes of the conventional cell."], "caution": "The crystal's structure or ground state is in some doubt; see the notes after the results.", "values": {"band_gap_eV": 2.06, "gap_type": "indirect", "valence_top_at": "near k = (0, 0.18, 0)", "conduction_bottom_at": "zone-boundary point k = (1, 0, 0)", "least_direct_gap_eV": 2.38, "least_direct_gap_at": "near k = (0.88, 0, −0.09)", "band_gap_with_spin_orbit_eV": 2.06, "least_direct_gap_with_spin_orbit_eV": 2.37}, "structure": {"cell": {"a": 15.264, "b": 3.972, "c": 9.264, "beta": 107.07}, "sites": [["Rb", "4i", 0.1399, 0, 0.2545], ["Li", "4i", 0.2022, 0, 0.9082], ["Sn", "4i", 0.4343, 0, 0.3167], ["S", "4i", 0.1637, 0, 0.6321], ["S", "4i", 0.3653, 0, 1.0339]], "relaxed_in": "r²SCAN+rVV10", "starting_structure": "a calculated one from the Alexandria database"}, "ground_state": {"method": "r²SCAN+rVV10", "program": "dft", "energy_above_hull_meV_per_atom": 30, "band_gap_eV": 1.67, "band_gap_with_spin_orbit_eV": 1.67, "magnetic_order": "none"}, "notes_on_the_results": {"notes": ["The remaining notes are on the crystal's structure and ground state.", "The crystal's relaxation moved far from the starting structure."]}, "run_times": {"this_property": ["HSE06 single point with band energies, 2 runs (10 atoms): 13 s (36 k-points, bands at 6 k-points) and 15 s (25 k-points, bands at 3 k-points) on 16 vCPUs (Intel Xeon).", "HSE06+SOC single point with band energies (10 atoms, 25 k-points, bands at 3 k-points): 80 s on 16 vCPUs (Intel Xeon).", "Together these used 29 vCPU-minutes."]}}